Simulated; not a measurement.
{"formula": "KPt2S3", "space_group": "R-3m", "property": "point defect", "of": {"defect": "Se on S's site"}, "method": {"name": "r²SCAN supercell at one k-point, searched from several starting structures in PBEsol, corrected for its size, and set against HSE06's band edges", "program": "VASP 6.6.1, with our DFT code for the band edges and the permittivity, and pydefect 0.10.1 for the correction"}, "notes": ["Charges from +2 to −4 were calculated, in a supercell of 48 atoms whose images lie 10.4 Å apart. There, at one mean-value k-point, away from Γ, VASP relaxed 21 defect structures with PBEsol, and then, with r²SCAN, the best at each charge that the defect held. A relaxation stops, often at its first step in the second functional, once it is predicted to gain under 4 meV more in the first or 8 meV in the second, and that gain is counted. One that runs out of steps may have up to 50 meV left. The size correction (after Kumagai and Oba) uses a static permittivity of 5.4 to 13.2 by axis.", "The remaining notes are on the crystal's structure and ground state.", "The gap in r²SCAN is typically 20 to 30% too narrow, by our tests."], "caution": "Some of these results are doubtful; see the notes after them.", "structure": {"cell": {"a": 7.087, "c": 19.208}, "sites": [["K", "6c", 0, 0, 0.194], ["Pt", "3a", 0, 0, 0], ["Pt", "9e", 0.5, 0, 0], ["S", "18h", 0.1704, 0.8296, 0.0613]], "relaxed_in": "r²SCAN", "starting_structure": "a measured one from the Crystallography Open Database"}, "values": {"host_band_gap_eV": 2.12, "stable_charges": [0], "transition_levels": [], "formation_energy_with_fermi_level_at_valence_band_top_eV": {"0": 0.06, "-1": 2.55, "-2": 5.28}, "formation_energy_with_fermi_level_in_mid_gap_eV": 0.06, "growth_for_these_energies": {"favours_the_defect": "most", "chemical_potentials_from_elements_at_0_K_eV": {"Se": -0.24, "S": -0.36}, "in_equilibrium_with": ["solid KPt₂Se₃ from the Materials Project"]}}, "ground_state": {"method": "r²SCAN", "program": "our DFT code", "energy_above_hull_meV_per_atom": 0, "magnetic_order": "none"}, "notes_on_the_results": {"notes": ["Aligned by the mean electrostatic potential, HSE06's valence-band top lies 0.47 eV below r²SCAN's, and its conduction-band bottom 0.25 eV above r²SCAN's, whose gap is 1.40 eV with the supercell's settings. These values leave out spin–orbit coupling, which narrows the ground state's gap by 0.10 eV. Unless it is said below, a deep level stays put while those edges move, so its depth changes by that edge's shift.", "The defect is neutral at every Fermi level, with no level in the gap. No negative state was found to be stable in the gap (though the crossing (0/−1) lies only 0.38 eV inside the conduction band).", "At a charge of 0, it has 3 Pt at 2.45 to 2.51 Å, where S had 3 Pt at 2.34 to 2.40 Å.", "These numbers aren't settled, and are only for information. With the Fermi level at the valence-band top, the formation energy came out at 7.43 eV at a charge of −3.", "With the Fermi level at the valence-band top, the formation energy is 9.62 eV at a charge of −4. By these runs that charge is never stable, and in a larger cell the defect may not keep it.", "At a charge of −1 and −2, where it isn't stable, the last carriers may be the band's own, which only so small a cell holds near the defect. An electron that might trap itself beside it wasn't sought. Only the nearest neighbours are listed, so longer bonds may be left out."], "on_the_method": {"known_error": "This sort of defect wasn't checked systematically, but donors' levels deeper than 0.1 eV were 0.4 eV from measured ones on average, and anion vacancies' 0.6 eV; formation energies were 0.5 eV off for Schottky and Frenkel pairs, nearly all in halides, and a like calculation of neutral oxygen vacancies was 0.8 eV off."}}, "run_times": {"this_property": ["Our DFT code, r²SCAN single point (12 atoms, 50 k-points): 4 s on 4 vCPUs (Intel Xeon 6975P-C).", "Our DFT code, HSE06 single point (12 atoms, 4×4×4 k-mesh): 22 s on 16 vCPUs (AMD EPYC).", "Our DFT code, r²SCAN single point with band energies (12 atoms, 4×4×4 k-mesh, bands at 4 k-points): 9 s on 4 vCPUs (Intel Xeon).", "Our DFT code, r²SCAN DFPT Γ-point phonons, permittivity and Born charges with their ground state (12 atoms, 108 k-points, further k-points of its own for the field's response): 56 s on 16 vCPUs (AMD EPYC).", "pydefect, finite-size charge corrections, 23 runs: 1 to 3 s each on 4 vCPUs (AMD EPYC), summing to 38 s.", "Its runs, timed or not, include those on the perfect crystal, and any on an element, but not those behind its hull of competing phases."]}}